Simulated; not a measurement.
{"formula": "CuAlCr4Te8", "space_group": "F-43m", "property": "vacancy", "of": {"defect": "Cr vacancy", "ends_as": "Al on Cr's site, 4.7 Å from a vacancy of Al", "charge": 0}, "method": {"name": "r²SCAN+rVV10 supercell, relaxed in a fixed cell", "program": "dft", "known_error": "In 25 pure metals the vacancy's energy was 0.3 eV from the measured one on average and up to 1.1 eV off, and five vacancies other than O's in compounds with a gap were 0.2 to 1.1 eV too low; no alloy or metallic compound was checked, and of magnetic compounds only two oxides, whose O vacancies were 0.3 and 0.9 eV too high."}, "notes": ["It is in an antiferromagnetic supercell of 84 atoms that repeats every 11.3 Å.", "In the compound the chemical potential of Cr is at most its element's, and wherever it is lower, the vacancy costs less by as much.", "This functional tends to spread holes that may really be localised, with a distortion and a deep level, and no starting structure was made to localise a single one.", "Only the neutral defect was calculated, though in a crystal with a gap a charged one may cost less.", "The values leave out spin–orbit coupling.", "The remaining notes are on the crystal's structure and ground state.", "The ground state's band edges weren't searched for again with spin–orbit coupling, so its gap with that may be too wide. The ground state's two gaps alone don't show whether spin–orbit coupling has inverted the bands.", "Without a U, the gap in r²SCAN+rVV10 of a compound with moments on an open d shell can be several times too narrow.", "With spin–orbit coupling a gap in r²SCAN+rVV10 is usually too narrow, unless the bands are inverted, so it needn't be nearer the real one than the gap without.", "r²SCAN+rVV10 can choose the wrong magnetic order, or give one to a crystal that really has none."], "caution": "The crystal's structure or ground state is in some doubt; see the notes after the results.", "values": {"formation_energy_with_its_atom_put_in_its_element_eV": 1.45, "the_same_with_no_atom_moved_eV": 2.47, "element_as": "antiferromagnetic bcc Cr (space group Im-3m)", "change_of_net_moment_muB": null}, "structure": {"cell": {"a": 11.305}, "sites": [["Cu", "4a", 0, 0, 0], ["Al", "4c", 0.25, 0.25, 0.25], ["Cr", "16e", 0.6285, 0.6285, 0.6285], ["Te", "16e", 0.384, 0.384, 0.384], ["Te", "16e", 0.8679, 0.8679, 0.8679]], "relaxed_in": "r²SCAN+rVV10", "starting_structure": "a calculated one, made by putting other elements into a structure from the Materials Project or the Crystallography Open Database and relaxing it with the learned potential PET-OMat"}, "ground_state": {"method": "r²SCAN+rVV10", "program": "dft", "energy_above_hull_meV_per_atom": 0, "magnetic_order": "antiferromagnetic", "kind_of_order_is_decided_in_this_method": false}, "notes_on_the_results": {"notes": ["Relaxing moves the nearest atoms: 6 Te by 0.04 Å outwards on average. One Al atom moves into the empty site and leaves its own, so the defect is an antisite, 4.7 Å from a vacancy of Al. The distances that shorten by 0.4 Å or more, to under 3.6 Å, are 2 Al–Te from 4.71 to 2.73 Å, 1 Al–Te from 7.24 to 2.81 Å and 2 Al–Te from 6.05 to 2.83 Å.", "It has a net moment of 2.52 μB. This cell's electrons don't divide between the spins in whole numbers, as a lone defect's would, so its moment is unsure. The crystal's gap in r²SCAN+rVV10 is 0.39 eV, and the vacancy leaves 3.0 holes in the valence band or near it. Electrons or holes crowd the band of so small a cell, and an estimate of that, 0.15 eV, has been taken off the energy. Even so, the vacancy's energy can lie 0.5 eV from a lone one's.", "A learned potential (PET-OMat) gave DFT its first guess, and found no other low minimum by pushing the atoms around this vacancy. Five further starting structures for DFT had a new bond between two of the vacancy's anions, or one anion moved into the empty site. Those gave no clearly lower form. The potential also relaxed nearby atoms of other elements into the empty site. Only its lowest result was a further starting structure for DFT, with one Al moved in from 4.7 Å away. That led to the lowest form. No run began with a new bond between the anions around the site that the Al left, which might lower the form with the moved Al. A form with the site still empty could persist behind a barrier, which wasn't calculated. Such a search can miss a still lower form. Also relaxed: the same site from its first guess, 0.80 eV higher (its largest move is Te's 0.17 Å).", "The remaining notes are on the crystal's structure and ground state.", "The magnetic order is undecided, since the lowest states are too close to rank with confidence.", "The gap depends on the order: in r²SCAN+rVV10 and on the same k-points, another state, with a net moment of 12.0 μB per formula unit, has no gap."]}, "run_times": {"this_property": ["The learned potential PET-OMat, relaxations of a supercell with a vacancy (83 atoms, 1 defect position): 54 s on 16 vCPUs (AMD EPYC).", "r²SCAN+rVV10 relaxation in a fixed cell, 6 runs (83 atoms, 6 k-points, spin-polarised): from 3.0 min (4 steps) to 8.4 min (15 steps) on 16 vCPUs (AMD EPYC), summing to 30 min.", "r²SCAN+rVV10 single point, 10 runs (spin-polarised): from 18 s (28 atoms, 18 k-points) to 4.3 min (83 atoms, 24 k-points) on 16 vCPUs (AMD EPYC), summing to 19 min.", "r²SCAN+rVV10 relaxation in a fixed cell, 2 runs (6 k-points, spin-polarised, 4 steps): 5.2 min (84 atoms) and 9.6 min (83 atoms) on 16 vCPUs (Intel Xeon).", "r²SCAN+rVV10 single point, 3 runs (83 atoms, spin-polarised): from 3.4 min (6 k-points) to 5.0 min (24 k-points) on 16 vCPUs (Intel Xeon), summing to 13 min.", "Together these used 21 vCPU-hours.", "Its runs, timed or not, include those on the perfect crystal, but not any shared ones behind its element's energy.", "Besides those, the learned potential PET-OMat, relaxations with an atom of another element moved into the empty site: 19 min on 16 vCPUs (AMD EPYC), for 64 vacancies at once."]}}